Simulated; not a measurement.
{"formula": "NiAsS", "space_group": "P2_1/c", "property": "plasma frequency and Fermi velocity", "method": {"name": "r²SCAN", "program": "The DFT code and BoltzTraP2 26.3.1", "known_error": "In our tests on 28 metals, its plasma frequencies missed the measured ones by 13% in the median and were mostly too high, most of all in the magnets Fe and FeSn, at 1.7 and 2.6 times the measured."}, "notes": ["BoltzTraP2 interpolated the bands from 312 irreducible k-points. The sums over the Fermi surface are at 300 K, without spin–orbit coupling. The plasma frequency is Drude's, unscreened. All electrons are taken to have one mean free path λ, which isn't calculated. Correlations that make electrons heavier are left out.", "These are the figures of the magnetic order that is given, and can change much with that order."], "caution": "The crystal's structure or ground state is in some doubt; see the notes after the results.", "structure": {"cell": {"a": 5.848, "b": 5.664, "c": 5.888, "beta": 104.41}, "sites": [["Ni", "4e", 0.2401, 0.0058, 0.2417], ["As", "4e", 0.3534, 0.6228, 0.1438], ["S", "4e", 0.1507, 0.1205, 0.8429]], "relaxed_in": "r²SCAN", "starting_structure": "a calculated one from the Alexandria database"}, "values": {"plasma_frequency_eV": 2.31, "rms_fermi_velocity_1e5_m_per_s": 2.99, "resistivity_times_mean_free_path_1e-16_ohm_m2": 29.8, "lowest_plasma_frequency_eV": 1.77, "highest_plasma_frequency_eV": 2.7, "resistivity_times_mean_free_path_along_best_axis_1e-16_ohm_m2": 22.6, "resistivity_times_mean_free_path_along_worst_axis_1e-16_ohm_m2": 49.3}, "ground_state": {"method": "r²SCAN", "program": "dft", "energy_above_hull_meV_per_atom": 9, "magnetic_order": "antiferromagnetic", "kind_of_order_is_decided_in_this_method": false}, "notes_on_the_results": {"notes": ["The plasma frequency is 2.70 eV along b, 2.36 at 7° from [10−1] and 1.77 at 7° from [101], with a root mean square of 2.31. On their own k-mesh, these sums have 0.36 states per eV and atom at the Fermi level.", "The resistivity times λ is 22.6 × 10⁻¹⁶ Ω m² along b, 27.6 along [10−1] and 49.3 along [101], with a harmonic mean of 29.8.", "The remaining notes are on the crystal's structure and ground state.", "The crystal lies 9 meV per atom above another structure of this formula, a measured one (COD 9012258) in space group P2_13.", "The magnetic order is undecided, since the lowest states are too close to rank with confidence. DFT often gives a metal weak moments that the real one lacks, so this one's may not be real."]}, "run_times": {"this_property": ["r²SCAN single point with band energies, 3 runs (12 atoms, 490 k-points, spin-polarised): from 54 s (bands at 125 k-points) to 1.9 min (bands at 312 k-points) on 16 vCPUs, summing to 3.7 min.", "BoltzTraP2, band interpolation and Boltzmann transport, 2 runs (12 atoms, 10 bands): 4 s (125 irreducible k-points) and 6 s (312 irreducible k-points) on 4 vCPUs (Intel Xeon).", "Together these used 60 vCPU-minutes."]}}